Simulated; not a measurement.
{"formula": "Sb2S3", "space_group": "Pnma", "property": "point defect", "of": {"defect": "interstitial Sb"}, "method": {"name": "DD-RSH-CAM supercell at one k-point, with the atoms relaxed from where r²SCAN+rVV10 left them after a search in PBEsol, and corrected for its size, with r²SCAN+rVV10's changes of energy in a larger supercell of 120 atoms", "program": "VASP 6.6.1, with our DFT code for the band gap and the permittivities, and pydefect 0.10.1 for the correction", "known_error": "This sort of defect wasn't checked systematically, but donors' levels deeper than 0.1 eV were 0.4 eV from measured ones on average, and anion vacancies' 0.2 eV; those tests had no larger supercell and no relaxation in the hybrid."}, "notes": ["Charges from +3 to −1 were calculated, in a supercell of 60 atoms whose images lie 11.2 Å apart. There, at one mean-value k-point, away from Γ, VASP relaxed 43 defect structures with PBEsol, and then, with r²SCAN+rVV10, the best at each charge that the defect held. A relaxation stops, often at its first step in the second functional, once it is predicted to gain under 4 meV more in the first or 8 meV in the second, and that gain is counted. One that runs out of steps may have up to 50 meV left. The size correction (after Kumagai and Oba) uses a static permittivity of 11 to 123 by axis.", "Each charge's spin was chosen in PBEsol, at a k-point that splits degenerate levels, so a higher one may be the true one. Only its likeliest places were calculated, so a lower one may have been missed. Only the nearest neighbours are listed, so longer bonds may be left out.", "The remaining notes are on the crystal's structure and ground state.", "The gap in r²SCAN+rVV10 is typically 20 to 30% too narrow, by our tests."], "caution": "Some of these results are doubtful; see the notes after them.", "structure": {"cell": {"a": 11.479, "b": 3.842, "c": 11.215}, "sites": [["Sb", "4c", 0.0289, 0.25, 0.1732], ["Sb", "4c", 0.3526, 0.25, 0.965], ["S", "4c", 0.0496, 0.25, 0.6223], ["S", "4c", 0.2045, 0.25, 0.3091], ["S", "4c", 0.376, 0.25, 0.5608]], "relaxed_in": "r²SCAN+rVV10", "starting_structure": "a calculated one from the Materials Project"}, "values": {"host_band_gap_eV": 1.76}, "ground_state": {"method": "r²SCAN+rVV10", "program": "our DFT code", "energy_above_hull_meV_per_atom": 0, "magnetic_order": "none"}, "notes_on_the_results": {"notes": ["VASP then relaxed the perfect cell and five of the defect's structures in DD-RSH-CAM, on the same lattice but without dispersion forces. The perfect cell's atoms moved by up to 0.07 Å, which gained 0.57 eV, and the defect's structures were given the same moves beforehand. The valence-band top is the perfect cell's highest level, moved by r²SCAN's step from its k-point to the true top. The gap of 1.76 eV is DD-RSH-CAM's by our DFT code on r²SCAN's structure, less the 0.04 eV by which relaxing narrowed it at the cell's k-point. These values leave out spin–orbit coupling, which narrows the ground state's gap by 0.05 eV. DD-RSH-CAM's share of exact exchange falls from 100% at short range to 9% at long range, which is the inverse of the crystal's electronic permittivity, and is half way between at 0.4 Å.", "The study in r²SCAN has these doubts. A separate search, for the crystal's doping limits, found this defect lower in the first supercell, with a formation energy at the valence-band top of −2.26 eV at a charge of +5 and −1.54 eV at +4. So which charges are stable isn't settled, nor is any level or energy that this undercuts. The hybrid started only from its structures, so a level beside a charge of +5 and +4 isn't settled here either.", "With r²SCAN+rVV10, VASP also relaxed the states that are stable or nearly so in a larger supercell, of 120 atoms whose images lie 16.0 Å apart, and corrected them likewise. That changed their energies by +0.12 eV at +3, +0.05 eV at +2, −0.19 eV at +1, −0.01 eV at 0 and −0.01 eV at −1. DD-RSH-CAM wasn't run in that cell, and its energies at those charges are given the same changes. A still larger cell might move a level by up to as much again, either way.", "As the Fermi level rises through the gap, the defect's charge seems to go from +3 to +1, then −1. (+3/+1) lies 0.90 eV above the valence-band top and 0.86 eV below the conduction-band bottom. It takes more than one electron at once (negative U), and there the charge +2 lies 0.44 eV higher. (+1/−1) lies 1.39 eV above the valence-band top and 0.36 eV below the conduction-band bottom. It takes more than one electron at once (negative U), and there the charge 0 lies 0.36 eV higher by a hydrogen-like estimate.", "Counting from the valence-band top, the study from r²SCAN+rVV10's energies, in HSE06's gap of 1.8 eV, has (+3/+1) at 0.91 eV; (+1/−1) at 1.31 eV. That puts (+3/+1) 0.92 eV and (+1/−1) 0.52 eV below HSE06's conduction-band bottom.", "At a charge of +3, it has 4 S at 2.45 to 2.67 Å. At a charge of +1, it has 3 S at 2.39 to 2.86 Å and 1 Sb at 2.82 Å, and one Sb atom has moved 1.4 Å away from it. At a charge of −1, it has 1 S at 2.37 Å, and 2 Sb atoms have moved 1.2 Å away from it.", "The defect's own relaxation in DD-RSH-CAM gained 0.24 eV at +3, 0.10 eV at +2, 0.20 eV at +1, 0.11 eV at 0 and 0.24 eV at −1.", "The following capture's numbers are only for information, and aren't settled, since one of its two states isn't counted as stable. At a charge of +2 the defect can capture an electron from the conduction-band bottom, which frees 1.30 eV. The atoms then rearrange, by 36.7 amu^½ Å in mass-weighted distance, and give 0.82 eV to phonons, so the emission peaks at 0.48 eV. Of that relaxation, 0.09 eV is the correction for the cell's size, mostly for the ions' polarisation beyond it. The motion and its forces are only those within the cell. An atom moves by 1.5 Å or more, so that distance is too long if a like site lies nearer. By the forces that set off that motion, the phonons' mean energy is 9 meV, and so the Huang–Rhys factor is 93. That makes the band 0.20 eV wide at half its height in the cold, and 0.49 eV at 300 K. The two states' parabolas cross 0.07 eV up, which is the classical barrier to capture without light. Any error in DD-RSH-CAM's gap passes into these energies. This capture is at the level (+2/+1), 0.45 eV above the valence-band top and 1.30 eV below the conduction-band bottom. That isn't among the levels above, since the state at a charge of +2 misses being stable by 0.44 eV where it comes nearest. In that state, with one unpaired electron and 42% of the atoms' spin on one Sb, it has 3 S at 2.50 to 2.57 Å.", "The remaining notes are on the crystal's structure and ground state.", "The crystal's relaxation began in space group Pmn2_1 with 20 atoms in the primitive cell, and ended within 0.03 Å of the higher symmetry of space group Pnma.", "Only estimates put some other structures of this formula higher, so one may still be lower. They rest partly on a stored DFT result in ABINIT's r²SCAN, shifted by a fit to the scale of our DFT code's r²SCAN+rVV10, and partly on a structure that a learned potential relaxed, and DFT didn't."]}, "run_times": {"this_property": ["Our DFT code, r²SCAN DFPT permittivity and Born charges with their ground state (20 atoms, 32 k-points, 32-point k-mesh for the density and further k-points of its own for the field's response): 81 s on 16 vCPUs (AMD EPYC).", "Our DFT code, RPA@r²SCAN dielectric matrix at one q-point with its ground state (20 atoms, 2 k-points, 2,063 empty bands, 150 eV screening cutoff): 2.0 min on 16 vCPUs (AMD EPYC).", "Our DFT code, DD-RSH-CAM single point (20 atoms, 32 k-points): 1.9 min on 32 vCPUs (AMD EPYC).", "Our DFT code, DD-RSH-CAM's screened stand-in single point with band energies (20 atoms, 32 k-points, bands at 1 k-point): 2.1 min on 32 vCPUs (AMD EPYC).", "Our DFT code, r²SCAN single point, 2 runs (20 atoms): 13 s (20 k-points) and 20 s (90 k-points) on 4 vCPUs (AMD EPYC).", "Our DFT code, r²SCAN single point with band energies (20 atoms, 20 k-points, bands at 59 k-points): 11 s on 16 vCPUs (AMD EPYC).", "Our DFT code, r²SCAN single point with band energies, 5 runs (20 atoms): from 13 s (20 k-points, bands at 4 k-points) to 18 s (48 k-points, bands at 4 k-points) on 4 vCPUs (AMD EPYC), summing to 80 s.", "Our DFT code, HSE06 single point with band energies (20 atoms, 32 k-points, bands at 2 k-points): 1.9 min on 32 vCPUs (AMD EPYC).", "Our DFT code, r²SCAN DFPT Γ-point phonons, permittivity and Born charges with their ground state (20 atoms, 32 k-points, 32-point k-mesh for the density and further k-points of its own for the field's response): 2.4 min on 16 vCPUs (AMD EPYC).", "Our DFT code, r²SCAN DFPT Γ-point phonons with their ground state (20 atoms, 126 k-points): 2.1 min on 16 vCPUs (AMD EPYC).", "pydefect, finite-size charge corrections, 55 runs: 2 to 3 s each on 4 vCPUs (AMD EPYC), summing to 2.3 min.", "Its runs, timed or not, include those on the perfect crystal, and the semilocal search for the defect's structures."]}}